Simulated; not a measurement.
{"material": "amorphous Hf₂Y₂O₇ on InP", "family": "amorphous insulators on silicon, germanium and other cubic channels", "design": {"channel": "InP", "host": "Hf", "guest": "Y", "share": 0.5, "nitrogen": 0}, "what": "one cell of amorphous Hf₂Y₂O₇", "formula": "Hf18Y18O63", "method": "Quenched from the melt with the learned potential PET-MAD, which also gave the vibrations, and relaxed with its cell in r²SCAN (our DFT code). The gap with vibrations is from one snapshot, so its difference from the gap at rest is noisy. A gap is at Γ. It passes over one filled level for every 20 anions, and up to as many empty ones that are spread over fewer than ten atoms. The optical permittivity is from r²SCAN in VASP.", "check_against_measurements": {"summary": "This method failed its check, against internal photoemission from one group on 12 channels and photoemission from seven groups on silicon. Between channels, a change in the insulator's conduction edge over the channel's valence edge was 0.68 eV off (root mean square), where 0.5 was allowed and predicting no change gives 0.70. A change of insulator was 0.69 eV off for electrons, against 0.64, and 0.87 for holes, against 0.92. Without silica, both were about twice as far off as predicting no change. Against internal photoemission, the conduction edges of insulators other than silica lay 0.5 eV too low on silicon, on average, and 0.5 eV too high on germanium. Barriers for holes were 0.7 eV too high on average, and Al₂O₃'s and HfO₂'s on silicon 0.9 to 2.3 eV too high. Nine of the alloy channels weren't compared, SiGe among them. The channel's gap, which the barrier for electrons subtracts, is unchecked, as are the density, the permittivity and the bonds.", "properties": {}}, "caveats": ["By our own rule, a cell is partly crystallised if its cations' strongest Bragg peak is over half a perfect crystal's. Glassy ones have 0.15 to 0.4 of it, and some lie between.", "The hybrid's gaps of these glasses can miss those of real films by about 2 eV either way. Silica's is 9.9 eV against a measured 8.9 (Afanas'ev and Stesmans, 2000)."], "quench_ps": 13.8, "partly_crystallised": false, "density_g_cm3": 6.822, "optical_permittivity_zz": 3.797, "gap_ev": {"r2scan": 4.608, "hse06": 5.61, "dielectric_dependent_pbe0": 6.473, "dielectric_dependent_pbe0_with_vibrations": 6.36}, "cations": {"Hf": {"anions_around": 5.833, "median_bond_angstrom": 2.081}, "Y": {"anions_around": 6.667, "median_bond_angstrom": 2.303}}, "largest_force_left_ev_angstrom": 0.04, "structure_from_learned_potential": {"lattice_angstrom": [[11.274, 0.0, 0.0], [0.0, 11.274, 0.0], [0.0, 0.0, 11.274]], "sites_fractional": [["O", 0.9466, 0.5519, 0.0921], ["Y", 0.7272, 0.15, 0.9701], ["O", 0.1866, 0.6866, 0.2566], ["O", 0.3846, 0.1893, 0.2489], ["Y", 0.3738, 0.1456, 0.638], ["Y", 0.9136, 0.2599, 0.3664], ["O", 0.6784, 0.5169, 0.0928], ["Y", 0.6685, 0.4181, 0.4842], ["O", 0.6315, 0.991, 0.9294], ["O", 0.9231, 0.7509, 0.6612], ["Hf", 0.7481, 0.3659, 0.1448], ["O", 0.284, 0.8231, 0.5442], ["O", 0.4186, 0.4544, 0.0878], ["O", 0.4531, 0.8026, 0.9239], ["O", 0.9036, 0.2794, 0.1808], ["Hf", 0.0163, 0.9975, 0.47], ["Hf", 0.5485, 0.8156, 0.2398], ["Hf", 0.7217, 0.169, 0.6393], ["O", 0.6617, 0.9967, 0.6645], ["Hf", 0.2301, 0.2114, 0.8879], ["O", 0.1378, 0.6857, 0.766], ["O", 0.2382, 0.4438, 0.6372], ["Y", 0.7929, 0.8671, 0.9818], ["Hf", 0.1204, 0.3175, 0.5858], ["O", 0.809, 0.1913, 0.7973], ["O", 0.6573, 0.762, 0.0927], ["O", 0.7368, 0.5897, 0.5386], ["O", 0.8777, 0.0719, 0.5997], ["O", 0.8355, 0.3392, 0.9761], ["Y", 0.2195, 0.5195, 0.8382], ["Y", 0.534, 0.6184, 0.0156], ["O", 0.0727, 0.8328, 0.4352], ["Hf", 0.1071, 0.5499, 0.3693], ["O", 0.5296, 0.5285, 0.8406], ["O", 0.7181, 0.7588, 0.3256], ["O", 0.8484, 0.8925, 0.4706], ["O", 0.1839, 0.1787, 0.7129], ["O", 0.7145, 0.3658, 0.688], ["O", 0.0251, 0.4836, 0.8463], ["Y", 0.0264, 0.0576, 0.1224], ["Y", 0.6422, 0.6201, 0.7016], ["Hf", 0.2286, 0.1809, 0.3318], ["Hf", 0.3761, 0.4295, 0.5017], ["O", 0.8383, 0.0311, 0.0786], ["O", 0.3424, 0.1165, 0.9833], ["O", 0.7332, 0.2252, 0.4654], ["Y", 0.4494, 0.2679, 0.0757], ["O", 0.7694, 0.4253, 0.3112], ["Hf", 0.8041, 0.9202, 0.2903], ["Y", 0.3308, 0.923, 0.0249], ["O", 0.7133, 0.7959, 0.7957], ["O", 0.64, 0.9814, 0.274], ["O", 0.8837, 0.9612, 0.8223], ["O", 0.629, 0.2349, 0.1599], ["O", 0.505, 0.3451, 0.4092], ["O", 0.1838, 0.0165, 0.3565], ["O", 0.4471, 0.0505, 0.4799], ["Y", 0.9967, 0.1039, 0.7585], ["Hf", 0.5345, 0.3598, 0.7768], ["O", 0.8079, 0.5542, 0.7979], ["O", 0.2847, 0.2684, 0.4908], ["O", 0.5821, 0.2804, 0.9261], ["Hf", 0.1252, 0.7774, 0.6078], ["O", 0.4042, 0.9144, 0.1939], ["O", 0.1566, 0.4541, 0.2162], ["O", 0.2036, 0.3634, 0.9621], ["O", 0.9533, 0.6154, 0.3177], ["Hf", 0.448, 0.8818, 0.5511], ["Y", 0.0622, 0.7173, 0.1026], ["O", 0.0685, 0.9484, 0.6407], ["O", 0.2256, 0.6144, 0.0215], ["O", 0.548, 0.2176, 0.6559], ["O", 0.0703, 0.1757, 0.4733], ["O", 0.442, 0.6757, 0.182], ["Y", 0.8789, 0.6947, 0.4721], ["O", 0.0749, 0.6247, 0.5287], ["Hf", 0.5511, 0.8926, 0.8067], ["O", 0.5098, 0.479, 0.609], ["Y", 0.2649, 0.8435, 0.3321], ["O", 0.9271, 0.055, 0.3161], ["O", 0.3038, 0.5289, 0.3802], ["O", 0.0733, 0.1403, 0.9406], ["O", 0.1516, 0.9027, 0.0966], ["O", 0.8946, 0.82, 0.1712], ["Y", 0.7987, 0.6351, 0.1909], ["Hf", 0.8598, 0.3812, 0.8053], ["Y", 0.038, 0.3856, 0.0765], ["Hf", 0.9588, 0.6502, 0.8097], ["O", 0.1236, 0.2093, 0.1997], ["Hf", 0.8184, 0.9051, 0.6738], ["O", 0.9806, 0.3046, 0.6927], ["O", 0.4152, 0.975, 0.7172], ["O", 0.5326, 0.7743, 0.6584], ["O", 0.3695, 0.2976, 0.7936], ["O", 0.463, 0.8026, 0.3951], ["Hf", 0.3027, 0.5557, 0.1752], ["O", 0.9482, 0.7523, 0.9441], ["Y", 0.5513, 0.1562, 0.3461], ["O", 0.0415, 0.3965, 0.4427]]}, "structure_after_r2scan": {"lattice_angstrom": [[11.154, 0.059, 0.253], [0.059, 11.526, 0.242], [0.253, 0.242, 11.033]], "sites_fractional": [["O", 0.9563, 0.5745, 0.0469], ["Y", 0.7164, 0.1498, 0.9836], ["O", 0.1885, 0.6865, 0.2548], ["O", 0.3779, 0.1888, 0.2425], ["Y", 0.3807, 0.1415, 0.6398], ["Y", 0.9285, 0.2456, 0.3668], ["O", 0.6983, 0.5321, 0.0545], ["Y", 0.6695, 0.4238, 0.4769], ["O", 0.6261, 0.9928, 0.9378], ["O", 0.9171, 0.7393, 0.6675], ["Hf", 0.7259, 0.3826, 0.1411], ["O", 0.2714, 0.816, 0.5611], ["O", 0.4361, 0.4625, 0.0917], ["O", 0.4613, 0.8024, 0.9243], ["O", 0.8864, 0.338, 0.2056], ["Hf", 0.0174, 0.9894, 0.4685], ["Hf", 0.5479, 0.815, 0.2434], ["Hf", 0.7277, 0.1702, 0.6407], ["O", 0.6733, 0.0006, 0.6701], ["Hf", 0.2258, 0.2148, 0.8916], ["O", 0.1308, 0.6556, 0.771], ["O", 0.2359, 0.4365, 0.6283], ["Y", 0.7998, 0.8725, 0.9863], ["Hf", 0.1264, 0.3116, 0.584], ["O", 0.8061, 0.1903, 0.8022], ["O", 0.6606, 0.7647, 0.0947], ["O", 0.7435, 0.586, 0.5367], ["O", 0.8841, 0.0778, 0.5951], ["O", 0.8296, 0.3283, 0.9847], ["Y", 0.2385, 0.5045, 0.8396], ["Y", 0.5381, 0.6295, 0.0079], ["O", 0.0702, 0.8264, 0.4378], ["Hf", 0.1033, 0.542, 0.3643], ["O", 0.5254, 0.5312, 0.8325], ["O", 0.7207, 0.7652, 0.3257], ["O", 0.847, 0.8945, 0.4738], ["O", 0.1891, 0.1748, 0.7156], ["O", 0.7157, 0.3671, 0.6895], ["O", 0.0352, 0.4503, 0.8624], ["Y", 0.0315, 0.0491, 0.1256], ["Y", 0.6579, 0.6267, 0.7039], ["Hf", 0.2215, 0.1711, 0.3344], ["Hf", 0.3779, 0.4213, 0.4927], ["O", 0.8329, 0.0318, 0.0985], ["O", 0.3392, 0.119, 0.9786], ["O", 0.7463, 0.2393, 0.4637], ["Y", 0.4328, 0.2799, 0.0669], ["O", 0.7147, 0.4789, 0.2889], ["Hf", 0.8011, 0.9266, 0.2867], ["Y", 0.3435, 0.928, 0.0195], ["O", 0.7195, 0.7967, 0.8056], ["O", 0.6327, 0.9814, 0.2761], ["O", 0.8779, 0.9721, 0.8299], ["O", 0.6195, 0.2399, 0.1578], ["O", 0.5098, 0.3353, 0.405], ["O", 0.1782, 0.0074, 0.3404], ["O", 0.4363, 0.0425, 0.4806], ["Y", 0.997, 0.1035, 0.759], ["Hf", 0.5349, 0.367, 0.7688], ["O", 0.8166, 0.5438, 0.8033], ["O", 0.2894, 0.2613, 0.4859], ["O", 0.5763, 0.2816, 0.922], ["Hf", 0.1055, 0.7577, 0.6189], ["O", 0.4039, 0.9125, 0.1953], ["O", 0.1523, 0.4627, 0.2044], ["O", 0.2239, 0.3539, 0.9868], ["O", 0.9525, 0.6101, 0.3047], ["Hf", 0.4353, 0.8758, 0.5605], ["Y", 0.07, 0.7296, 0.0985], ["O", 0.0445, 0.9316, 0.6472], ["O", 0.2385, 0.6145, 0.0104], ["O", 0.55, 0.219, 0.6564], ["O", 0.0833, 0.1619, 0.4796], ["O", 0.4442, 0.6789, 0.1833], ["Y", 0.8799, 0.6993, 0.4658], ["O", 0.07, 0.6183, 0.5223], ["Hf", 0.5643, 0.8986, 0.8055], ["O", 0.5072, 0.4755, 0.5979], ["Y", 0.2629, 0.8329, 0.3392], ["O", 0.927, 0.055, 0.3175], ["O", 0.3021, 0.5184, 0.3691], ["O", 0.0641, 0.1502, 0.9471], ["O", 0.158, 0.9055, 0.0838], ["O", 0.9045, 0.8268, 0.1729], ["Y", 0.794, 0.6366, 0.1872], ["Hf", 0.8592, 0.3714, 0.808], ["Y", 0.0343, 0.3915, 0.073], ["Hf", 0.9627, 0.6227, 0.8567], ["O", 0.1006, 0.2108, 0.2152], ["Hf", 0.8346, 0.9028, 0.6795], ["O", 0.9803, 0.2977, 0.6911], ["O", 0.4146, 0.9718, 0.7246], ["O", 0.5467, 0.7819, 0.6567], ["O", 0.3621, 0.3158, 0.7943], ["O", 0.456, 0.7971, 0.403], ["Hf", 0.3074, 0.5594, 0.1705], ["O", 0.9614, 0.7727, 0.9344], ["Y", 0.5434, 0.1555, 0.3382], ["O", 0.045, 0.3851, 0.4393]]}, "run_times": ["r²SCAN and HSE06 on the channel's crystal in our DFT code (8 atoms): 28 s on 16 vCPUs (AMD EPYC).", "melt, quench and vibrations of the glass with PET-MAD, 6 runs (99 atoms): 831 to 927 s each on 4 vCPUs (Intel Xeon).", "r²SCAN relaxation of the glass in our DFT code, 6 runs (99 atoms): 112 to 301 s each on 16 vCPUs (AMD EPYC, Intel Xeon).", "levels of the glass in our DFT code, once with HSE06 and twice with dielectric-dependent PBE0, 6 runs (99 atoms): 342 to 863 s each on 16 vCPUs (AMD EPYC, Intel Xeon).", "melt and quench of the insulator on the channel with PET-MAD, 10 runs (232 atoms): 573 to 1,317 s each on 16 vCPUs (AMD EPYC, Intel Xeon).", "r²SCAN relaxation of the stack in our DFT code, 10 runs (232 atoms): 196 to 885 s each on 16 vCPUs (AMD EPYC, Intel Xeon)."]}